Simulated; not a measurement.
{"formula": "MnPO3F·2H2O", "space_group": "P-1", "property": "lattice thermal conductivity", "of": {"temperature_K": 300}, "method": {"name": "the phonons' Boltzmann equation with three-phonon, four-phonon and isotope scattering but none by spins, and wave-like tunnelling between branches, on forces from r²SCAN+U+rVV10", "program": "The DFT code, phono3py 4.13 and FourPhonon 1.3, with our own scripts for the force constants", "known_error": "In our tests near 300 K, some in PBEsol, crystals that were too anharmonic for this method or had imaginary modes came out at 0.3 to 4 times the measured value."}, "notes": ["The crystal is taken as perfectly ordered, and any mixing of its elements on one kind of site, as in a solid solution, would usually lower the conductivity, and greatly if their masses differ widely.", "The forces are those of the antiferromagnetic state that was calculated, at 0 K. Heat that the spins carry is left out, and so is their scattering of phonons. That scattering would lower the lattice's part, above all where the spins are disordered. In our test at 300 K, MnF₂, MnO and MnTe, and NiO and Fe₂O₃ with a U, came out at 0.7 to 1.4 times their measured conductivities, but Cr₂O₃ at 3.4 times.", "An element's sites are numbered in the order in which the structure lists them.", "Wavevectors q are in the reciprocal axes of the conventional cell.", "The remaining notes are on the crystal's structure and ground state.", "In our tests on oxides of divalent Mn or Ni, the gap in r²SCAN with a U was mostly too narrow, by up to 1.8 eV.", "r²SCAN+U+rVV10 can choose the wrong magnetic order, or give one to a crystal that really has none."], "caution": "Some of these results are doubtful; see the notes after them.", "values": {"conductivity_W_per_m_K": null}, "structure": {"cell": {"a": 5.436, "b": 5.663, "c": 7.891, "alpha": 80.63, "beta": 75.77, "gamma": 71.15}, "sites": [["Mn", "2i", 0.0288, 0.2987, 0.1799], ["H", "2i", 0.2223, 0.5768, 0.4689], ["H", "2i", 0.2334, 0.8397, 0.4803], ["H", "2i", 0.2843, 0.6687, 0.185], ["H", "2i", 0.4691, 0.3926, 0.1965], ["P", "2i", 0.3524, 0.0859, 0.7992], ["O", "2i", 0.1967, 0.6947, 0.5536], ["O", "2i", 0.2057, 0.316, 0.8995], ["O", "2i", 0.2549, 0.86, 0.8679], ["O", "2i", 0.2855, 0.499, 0.2343], ["O", "2i", 0.3482, 0.9725, 0.2346], ["F", "2i", 0.2793, 0.1687, 0.6117]], "relaxed_in": "r²SCAN+U+rVV10 (U = 1.7 eV on Mn)", "starting_structure": "a calculated one from the Materials Project"}, "ground_state": {"method": "r²SCAN+U+rVV10", "program": "dft", "energy_above_hull_meV_per_atom": 10, "magnetic_order": "antiferromagnetic"}, "notes_on_the_results": {"notes": ["The conductivity isn't settled, since the calculation gives its phonons a mean width of 34.2% of their frequencies, counting none as over 100%, which is too wide for the method, whose limit is 8%. That width may be the method's error, since the crystal has stiff bonds, with phonons up to 3670 cm⁻¹, and where such bonds swing, as in a molecular ion, this method can overstate four-phonon scattering. Without four-phonon scattering, whose calculated rates are unsure once they are so high, the mean width would be 5.1%. The fitted force constants give no imaginary phonon.", "Much of the heat would pass by tunnelling between modes, which this method overestimates in a crystal of weakly bound layers, chains or molecules. The solution itself came to 1.59 W/(m K), as a mean over directions. That and the figures below may be far off, and count as no values. In our tests, crystals that were too anharmonic mostly came out at 0.4 to 0.9 times their measured conductivities, but CuI at 4 times. The force constants were fitted to the forces in 70 randomly displaced supercells, with Born charges found by perturbation theory with PBEsol+U, on the crystal as relaxed in that, with a U of 3.9 eV on Mn.", "By direction, the solution came to 1.21 W/(m K) along a, 2.08 along b and 1.42 along c, and its principal values are 1.19, 1.46 and 2.13. The lowest lies 11° from a. The lowest isn't settled, since much of it is tunnelling between modes, which this method overestimates across weakly bound layers or chains.", "The heat capacity is 2.62 MJ/(m³ K). In displacements as large as classical thermal motion's, the cubic forces are 16% of the harmonic ones. The strongest bonds set that figure, which says little of a loosely held atom. Over all the modes, most of which carry little heat, the phonons' widths are on average 34.2% of their frequencies, and would be 5.1% without four-phonon scattering. Four-phonon collisions make 56% of the scattering of those that carry the heat.", "Half of the heat is carried by phonons below 54 cm⁻¹, and nine tenths below 173, in a spectrum that reaches 3670 and whose widest gap runs from 1684 to 3329. Half is carried by free paths of over 4.9 nm, in modes that hold 0.60% of the heat capacity. Half is carried by phonons that are faster than 2.6 km/s, and half by those that live longer than 1.5 ps. These medians follow whichever modes still carry the heat, so more scattering can raise them.", "By frequency, in steps of 25 cm⁻¹ from zero, the shares of the heat are 15, 29, 28, 9, 4, 3, 4, 3 and 2%, with 4% above 225. By branch, counted from the lowest at each wavevector, the first 6 carry 31, 26, 20, 3, 2 and 1%, and the other 66 together 17%.", "These are the 8 modes with the largest shares of the heat on this mesh of 245 wavevectors, each with its number of equivalent wavevectors, its frequency, speed and lifetime, and their joint share: branch 3 at q = (0, 1/7, 0), ×2, 55 cm⁻¹, 5.5 km/s, 2.8 ps, 4.7%; branch 1 at q = (1/7, 0, 0), ×2, 25 cm⁻¹, 2.7 km/s, 11 ps, 4.6%; branch 1 at q = (0, 1/7, 0), ×2, 24 cm⁻¹, 2.9 km/s, 8.3 ps, 4.0%; branch 1 at q = (0, 0, 1/5), ×2, 23 cm⁻¹, 2.6 km/s, 9.7 ps, 3.5%; branch 3 at q = (0, 0, 1/5), ×2, 39 cm⁻¹, 4.3 km/s, 3.3 ps, 3.3%; branch 2 at q = (0, 0, 1/5), ×2, 25 cm⁻¹, 2.9 km/s, 6.3 ps, 2.9%; branch 2 at q = (0, 1/7, 0), ×2, 29 cm⁻¹, 3.3 km/s, 4.3 ps, 2.5%; branch 2 at q = (1/7, 0, 1/5), ×2, 36 cm⁻¹, 3.0 km/s, 4.9 ps, 2.4%. The modes nearest Γ also stand for the longer waves that the mesh misses, so their shares, and those of the lowest frequencies, depend on the mesh. The four-phonon rates are sampled at random, so the lifetime and share of a mode that is scattered mostly that way can be far off.", "It would be 55% higher without four-phonon scattering, the same with one isotope of each element, and the same by relaxation times. Tunnelling between modes gives 69% of it, or 1.1 W/(m K), which is left out of the shares of the heat above. Our own correction for the longest sound waves, which phono3py's mesh samples poorly, gives 6% of the conductivity. In grains of 100 nm, whose walls scatter every phonon, it is 1.55 W/(m K), or 97% as much. That includes 1.1 W/(m K) of tunnelling, which was calculated again with the walls' scattering added to the modes' widths. Of the heat in those grains, tunnelling aside, half is carried below 55 cm⁻¹ and nine tenths below 178, and the lowest three branches carry 74%. Tunnelling isn't calculated again for the mean values without four-phonon scattering and with one isotope of each element, but is held at 1.1 W/(m K).", "By the fitted force constants, the lowest optical mode at Γ is 79 cm⁻¹, moving the atoms mostly along a, with 44% of its kinetic energy on Mn, 38% on O (12% on O4 and 11% on O3) and 13% on P; and the lowest mode of the waves that double the cell, at q = (0, 0, 1/2), is 46 cm⁻¹, with 38% of its kinetic energy on O (10% on O2), 36% on Mn and 17% on P. A mode can be low because its atoms are heavy, so these shares needn't show which atom is held most loosely.", "At 300 K its phonons are strongly damped. Heat then also shifts their frequencies, which is left out, and can change the value by a third or more. The widths and the four-phonon share may be too high, and the conductivity too low, since the crystal has stiff bonds, with phonons up to 3670 cm⁻¹, and where such bonds swing, as in a molecular ion, this method can overstate four-phonon scattering. Hydrogen's zero-point motion is large, and its effect on the force constants is left out. In our test, r²SCAN gave LiH 1.5 times its measured conductivity, and NaH 3 times a pressed pellet's.", "A separate calculation of its harmonic spectrum, by frozen waves, found no imaginary mode at its own wavevectors."]}, "run_times": {"this_property": ["Drawing of randomly displaced supercells: 5 s on 4 vCPUs (AMD EPYC).", "r²SCAN+U+rVV10 single point, 74 runs (spin-polarised): from 19 s (144 atoms, 3 k-points) to 77 s (240 atoms, 4 k-points) on 16 vCPUs (AMD EPYC), summing to 49 min.", "PBEsol+U single point (48 atoms, 30 k-points, spin-polarised): 11 s on 16 vCPUs (AMD EPYC).", "PBEsol+U relaxation, 3 runs (48 atoms, spin-polarised): from 20 s (24 k-points, 2 steps) to 44 s (96 k-points, 2 steps) on 16 vCPUs (AMD EPYC), summing to 97 s.", "PBEsol+U single point with band energies, 2 runs (48 atoms, 96 k-points, spin-polarised): 35 s (bands at 22 k-points) and 46 s (bands at 68 k-points) on 16 vCPUs (AMD EPYC).", "PBEsol+U DFPT permittivity and Born charges with their ground state (48 atoms, 24 k-points, further k-points of its own for the field's response, spin-polarised): 71 s on 16 vCPUs (AMD EPYC).", "phono3py and FourPhonon, phonon Boltzmann transport with three-phonon scattering and randomly sampled four-phonon processes, after a fit of force constants to given forces (24 atoms, 245 three-phonon q-points): 21 min on 16 vCPUs (AMD EPYC).", "Together these used 20 vCPU-hours."]}}